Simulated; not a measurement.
{"formula": "Ca3Ag2Au", "space_group": "P4/mmm", "property": "electric field gradients and quadrupole couplings", "method": {"name": "r²SCAN", "program": "dft", "known_error": "These runs use's own PAW data, which differ from the ground state's."}, "notes": ["The gradients are for atoms at rest. Vzz is the tensor's principal value of largest size. A coupling is the size of eQVzz/h, for the isotope's tabulated quadrupole moment Q (Stone, IAEA, INDC(NDS)-0833, 2021). A site's number counts its element's sites in the structure's order.", "Spin–orbit coupling is left out, which can move the gradients at and beside Au. In our tests it moved some heavy elements' by next to nothing, and Bi's in Bi₂Se₃ by over half."], "caution": "Some of these results are doubtful; see the notes after them.", "values": {"sites": {"Ca1": {"Vzz_1e21_V_per_m2": -0.08, "asymmetry": 0.0, "isotope": "43Ca", "quadrupole_coupling_size_MHz": 0.078, "highest_NQR_line_MHz": 0.017}, "Ca2": {"Vzz_1e21_V_per_m2": 0.21, "asymmetry": 0.0, "isotope": "43Ca", "quadrupole_coupling_size_MHz": 0.21, "highest_NQR_line_MHz": 0.045}, "Ag": {"Vzz_1e21_V_per_m2": -0.28, "asymmetry": 0.0}, "Au": {"Vzz_1e21_V_per_m2": -0.37, "asymmetry": 0.0, "Vzz_axis": "along c", "isotope": "197Au", "quadrupole_coupling_size_MHz": 4.89, "highest_NQR_line_MHz": 2.44}}}, "structure": {"cell": {"a": 3.66, "c": 10.972}, "sites": [["Ca", "1a", 0, 0, 0], ["Ca", "2g", 0, 0, 0.3409], ["Ag", "2h", 0.5, 0.5, 0.168], ["Au", "1d", 0.5, 0.5, 0.5]], "relaxed_in": "r²SCAN", "starting_structure": "a calculated one from the Alexandria database"}, "ground_state": {"method": "r²SCAN", "program": "dft", "energy_above_hull_meV_per_atom": 33, "magnetic_order": "none"}, "notes_on_the_results": {"notes": ["At Au, a coarser mesh of k-points changes the gradient by 10%.", "By Löwdin's projections in the DFT code, Au's d orbitals hold 9.70 electrons, and dxy + dx²−y² − (dxz + dyz)/2 − dz² is 0.00, with z along the axis of Vzz. These counts move charge from anions to cations, so they compare only between sites with like neighbours, and to about 0.03 electron. A positive imbalance makes Vzz more positive, but uneven p orbitals, which aren't counted, often outweigh it.", "The gradient at Au is less sure than the known error says. Those of linear gold(I) were 11 to 38% too small, and those of square-planar gold(III) up to 1.9 mm/s off, most of all where the measured one is near zero.", "At Ca1, Ca2 and Ag, a coarser mesh of k-points may change the gradient by up to a quarter, or by 0.04 × 10²¹ V/m² where it is small."]}, "run_times": {"this_property": ["r²SCAN single point with electric field gradients (6 atoms, 2,560 k-points): 53 s on 4 vCPUs (Intel Xeon).", "r²SCAN single point with electric field gradients on a coarser k-mesh as a check (6 atoms, 1,152 k-points): 47 s on 4 vCPUs (Intel Xeon).", "r²SCAN single point (6 atoms, 588 k-points): 21 s on 4 vCPUs (Intel Xeon).", "Together these used 8.1 vCPU-minutes."]}}